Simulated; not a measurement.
{"formula": "V3NiRh4", "space_group": "Pmma", "property": "relaxed structure and formation energy", "method": {"name": "r²SCAN", "program": "dft", "known_error": "On magnetic metals in our tests, it missed measured formation enthalpies by 0.08 eV per atom and volumes by 2% on average. Its competing phases and elements may have used any of our builds. Put on one zero, their energies agreed within 0.13 meV per atom in nine of ten, but about one magnetic run in fifty ended in another state."}, "notes": ["A learned potential took the relaxation's first steps, and DFT finished it. No distortion of lower symmetry was looked for, except any that an order of spins or orbitals brings, so the crystal may be unstable against one.", "The hull is built from a list of measured and predicted phases of these elements, in the same method. Most of those were relaxed by a learned potential and then loosely by DFT, which in a few left the potential's cell as it was.", "In our tests the cohesive energies of 22 transition metals missed by 0.4 eV per atom on average, and a compound carries its elements' errors in proportion.", "The states at the Fermi level are averaged over about 0.1 eV.", "A label such as V1 counts that element's sites, in the structure's order.", "The formation energy is relative to bcc V, ferromagnetic fcc Ni and fcc Rh.", "Our list of phases has no other structure of this formula, so none was compared.", "r²SCAN can give a metal moments that are too large, or that the real one lacks, and can choose the wrong order."], "structure": {"cell": {"a": 8.491, "b": 5.449, "c": 4.531}, "sites": [["V", "2a", 0, 0, 0], ["V", "2e", 0.25, 0, 0.3568], ["V", "2f", 0.25, 0.5, 0.3317], ["Ni", "2b", 0, 0.5, 0], ["Rh", "4h", 0, 0.2513, 0.5], ["Rh", "4k", 0.25, 0.257, 0.8597]], "relaxed_in": "r²SCAN", "before_relaxation": {"source": "a calculated one from the Alexandria database", "space_group": "Pmma", "cell": {"a": 8.571, "b": 5.466, "c": 4.589}, "sites": [["V", "2a", 0, 0, 0], ["V", "2e", 0.25, 0, 0.3553], ["V", "2f", 0.25, 0.5, 0.3314], ["Ni", "2b", 0, 0.5, 0], ["Rh", "4h", 0, 0.2509, 0.5], ["Rh", "4k", 0.25, 0.256, 0.8591]]}}, "values": {"formation_energy_eV_per_atom": -0.364, "energy_above_hull_meV_per_atom": 35, "cohesive_energy_eV_per_atom": 5.42, "band_gap_eV": 0.0, "states_at_fermi_level_per_eV_per_atom": 0.74, "unenhanced_sommerfeld_coefficient_mJ_per_K2_per_mol_of_atoms": 1.73, "density_g_per_cm3": 9.87, "volume_Å3_per_atom": 13.1, "magnetic_order": "antiferromagnetic", "kind_of_order_is_decided_in_this_method": true, "net_moment_μB_per_formula_unit": 0.0, "dimensions_of_bonding": 3, "is_polar": false, "nearest_neighbours_Å": {"V–Rh": 2.52, "Ni–Rh": 2.58}, "neighbours": {"V1": "8 Rh (4 at 2.62 and 4 at 2.65 Å), 2 V at 2.67 Å and 2 Ni at 2.72 Å [cuboctahedron]", "V2": "8 Rh (4 at 2.61, 2 at 2.65 and 2 at 2.67 Å) and 4 V (2 at 2.67 and 2 at 2.73 Å) [anticuboctahedron]", "V3": "8 Rh (2 at 2.52, 4 at 2.63 and 2 at 2.73 Å), 2 Ni at 2.60 Å and 2 V at 2.73 Å [anticuboctahedron]", "Ni": "8 Rh (4 at 2.58 and 4 at 2.64 Å) and 4 V (2 at 2.60 and 2 at 2.72 Å) [cuboctahedron]", "Rh1": "6 V (2 at 2.61, 2 at 2.63 and 2 at 2.65 Å), 2 Ni at 2.64 Å and 4 Rh (2 at 2.68, 1 at 2.71 and 1 at 2.74 Å) [cuboctahedron]", "Rh2": "6 V at 2.52 to 2.73 Å, 2 Ni at 2.58 Å and 4 Rh (1 at 2.65, 2 at 2.68 and 1 at 2.80 Å) [anticuboctahedron]"}, "lowest_mixture_of_other_formulas": [{"formula": "VRh", "space_group": "Cmmm", "share_of_atoms": 0.5, "formation_energy_eV_per_atom": -0.442, "structure_is_from": "the Materials Project"}, {"formula": "VRh3", "space_group": "P6_3/mmc", "share_of_atoms": 0.333, "formation_energy_eV_per_atom": -0.424, "structure_is_from": "the Materials Project"}, {"formula": "VNi3", "space_group": "I4/mmm", "share_of_atoms": 0.167, "formation_energy_eV_per_atom": -0.223, "structure_is_from": "the Materials Project"}], "energy_above_that_mixture_meV_per_atom": 35}, "notes_on_the_results": {"notes": ["The VRh₃ in the mixture lies 9 meV per atom below a measured form, which is in space group Pm-3m (COD 1523066)."]}, "run_times": {"relaxation_and_ground_state": ["The learned potential PET-OMat, first guess at the structure, which DFT may not use (16 atoms): 8 s on 4 vCPUs (AMD EPYC).", "r²SCAN single point, 4 runs (16 atoms): from 16 s (224 k-points, light settings) to 35 s (48 k-points, spin-polarised) on 4 vCPUs, summing to 1.7 min.", "r²SCAN single point, 15 runs: from 13 s (16 atoms, 432 k-points) to 74 s (32 atoms, 224 k-points, spin-polarised) on 16 vCPUs (AMD EPYC), summing to 6.8 min.", "r²SCAN relaxation, 4 runs: from 12 s (16 atoms, 180 k-points, 6 steps) to 89 s (32 atoms, 90 k-points, spin-polarised, 6 steps) on 16 vCPUs (AMD EPYC), summing to 2.9 min.", "r²SCAN single point with band energies (32 atoms, 224 k-points, bands at 102 k-points, spin-polarised): 2.5 min on 16 vCPUs (AMD EPYC).", "Together these used 3.4 vCPU-hours."]}}